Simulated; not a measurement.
{"formula": "As2Se3", "space_group": "C2/m", "property": "a dopant's or impurity's charge states, levels and formation energy", "of": {"defect": "Sn on Se's site", "site": ["Se", "4i", 0.2728, 0, 0.3345]}, "series": ["Guests on Se's site in As2Se3 (C2/m)", "Sn on Se's site in different crystals"], "results": {"r²SCAN+rVV10": {"method": {"name": "r²SCAN+rVV10 supercell at one k-point, searched from several starting structures in PBEsol, corrected for its size, and set against HSE06's band edges, with the energies of the states that are stable or nearly so from a larger supercell of 100 atoms at four k-points", "program": "VASP 6.6.1 for the supercells and the alignment of the band edges, and our DFT code for the host's permittivities, gap in HSE06 and competing phases, with our own scripts for the search, the relaxations and the size correction", "known_error": "As it's run here, against 16 measured levels of s and p elements on a site (12 in Si or Ge), this method was 0.09 eV off on average, or 7% of the gap (34% at worst), where guessing mid-gap is 31% off. That passed our mark. It gave no value for 2 more. For impurities of all sorts it missed our pass mark in Ge, since it lacked over a fifth of the levels and it often mistook the change from one guest to another: 29 levels were 24% of the gap off on average, and mostly too high. The tests of the method as it's run here weren't blind: the calculation, and our rules for which values count, were refined after results on those cases had been seen, though nothing was fitted to them. Formation energies were checked only for 8 interstitial 3d metals in Si, and were 0.43 eV (16%) from measured ones on average, and mostly too low.", "formation_energies": "They are VASP's, all lowered by 0.01 eV, which is our DFT code's difference from it on single points at a charge of 0, each with its own elements. That is because VASP's PAW files here are lighter."}, "values": {"host_band_gap_in_HSE06_eV": 1.06, "stable_charges": [0, -2], "further_charges_may_be_stable": true, "transition_levels": [{"charges": "0/-2", "above_valence_band_eV": 0.59, "below_conduction_band_eV": 0.47}], "formation_energy_with_fermi_level_at_valence_band_top_eV": {"0": 1.82, "-1": 2.46, "-2": 3.0}, "formation_energy_with_fermi_level_in_mid_gap_eV": 1.82, "growth_for_these_energies": {"favours_the_defect": "most", "chemical_potentials_from_elements_at_0_K_eV": {"Sn": -0.92, "Se": -0.2}, "in_equilibrium_with": ["elemental As", "solid SnSe₂ from the Materials Project"]}}, "bader_charges": {"method": "Bader's partition of r²SCAN+rVV10's density in our DFT code, on VASP's structures and spins, in units of e. They are usually much smaller than formal charges.", "by_the_cell's_charge": {"0": {"guest": 0.66, "atom_that_it_replaces": -0.42, "nearest_neighbours": [{"element": "As", "count": 5, "mean_charge": 0.38, "in_the_perfect_crystal": 0.58}]}, "−2": {"guest": 0.5, "atom_that_it_replaces": -0.42, "nearest_neighbours": [{"element": "As", "count": 5, "in_the_perfect_crystal": 0.58}]}}}, "second_code": {"method": "Our DFT code repeated the stable states in r²SCAN+rVV10 as single points on VASP's structures and spins, with its own PAW files and its own energies of the elements. It then searched each for a lower electronic state, with the spin free and the atoms held. The structures, the band edges, any change in a larger supercell and any hydrogen-like estimate are taken from the first calculation, so those aren't checked.", "levels_above_valence_band": {"(0/−2)": {"VASP_eV": 0.59, "dft_eV": 0.59, "difference_as_percent_of_the_gap": 0.2}}, "formation_energy_from_the_elements_in_mid_gap": {"VASP_eV": 1.12, "dft_eV": 1.11, "difference_as_percent": -1.1}, "search_by_charge": {"0": "It found no state more than 0.05 eV lower.", "−2": "It found no state more than 0.05 eV lower."}}, "g0w0": {"method": "Our DFT code ran G₀W₀ from r²SCAN, without spin–orbit coupling, on the host's own cell, with a k-mesh of 7×4×3, and on the defect's closed shells, with the supercell's 50 sites and one k-point. A closed shell's quasiparticle gives the level with the atoms held, and our own code corrects that for the cell's size, taking its charge as a point. VASP's energy of the relaxation that follows is added where an electron leaves, and subtracted where one arrives. A level that takes several electrons at once is the mean of its steps. These levels weren't converged in the cell's size or checked against measurements, and a d or f level can depend strongly on the functional from which G₀W₀ starts.", "host's_gap_eV": 1.04, "levels": {"(0/−2)": {"r²SCAN+rVV10's_level_as_percent_of_HSE06's_gap": 56, "G₀W₀'s_level_above_its_valence_band_eV": 0.61, "as_percent_of_its_gap": 58, "steps": [{"from_charge": 0, "to_charge": -1, "G₀W₀'s_level_with_the_atoms_held_eV": 1.03, "r²SCAN+rVV10's_relaxation_energy_eV": 0.23, "change_in_a_larger_supercell_eV": -0.09}, {"from_charge": -2, "to_charge": -1, "r²SCAN+rVV10's_relaxation_energy_eV": 0.15, "change_in_a_larger_supercell_eV": -0.07}]}}}}, "HSE06": {"method": {"name": "HSE06 supercell at one k-point, with the atoms relaxed from where r²SCAN+rVV10 left them after a search in PBEsol, and also from where the other hybrid did, and corrected for its size, with r²SCAN+rVV10's changes of energy in a larger supercell of 100 atoms at four k-points", "program": "Our DFT code, after the semilocal runs in VASP 6.6.1, with our own scripts for the search, the relaxations and the size correction", "known_error": "As it's run here, against 18 measured levels of s and p elements on a site (13 in Si or Ge), this method was 0.08 eV off on average, or 9% of the gap (36% at worst), and mostly too high, where guessing mid-gap is 32% off. That passed our mark. For impurities of all sorts it missed our pass mark in Ge, since it lacked over a fifth of the levels and it often mistook the change from one guest to another: 30 levels were 24% of the gap off on average, and mostly too high. The tests of the method as it's run here weren't blind: the calculation, and our rules for which values count, were refined after results on those cases had been seen, though nothing was fitted to them."}, "values": {"host_band_gap_eV": 1.02, "stable_charges": [0, -2], "further_charges_may_be_stable": true, "transition_levels": [{"charges": "0/-2", "above_valence_band_eV": 0.71, "below_conduction_band_eV": 0.31}]}}, "DD-RSH-CAM": {"method": {"name": "DD-RSH-CAM supercell at one k-point, with the atoms relaxed from where r²SCAN+rVV10 left them after a search in PBEsol, and also from where the other hybrid did, and corrected for its size, with r²SCAN+rVV10's changes of energy in a larger supercell of 100 atoms at four k-points", "program": "Our DFT code, after the semilocal runs in VASP 6.6.1, with our own scripts for the search, the relaxations and the size correction", "known_error": "As it's run here, against 16 measured levels of s and p elements on a site (13 in Si or Ge), this method was 0.10 eV off on average, or 10% of the gap (42% at worst), and mostly too high, where guessing mid-gap is 31% off. That passed our mark. It gave no value for 2 more. For impurities of all sorts it missed our pass mark in Ge, since it lacked over a fifth of the levels and it often mistook the change from one guest to another: 30 levels were 23% of the gap off on average, and mostly too high. The tests of the method as it's run here weren't blind: the calculation, and our rules for which values count, were refined after results on those cases had been seen, though nothing was fitted to them."}, "values": {"host_band_gap_eV": 0.94, "stable_charges": [0, -2], "further_charges_may_be_stable": true, "transition_levels": [{"charges": "0/-2", "above_valence_band_eV": 0.65}]}}}, "formation_energy_from_the_elements_in_mid_gap": {"about": "The guest comes from its element at 0 K, and any atom that it replaces returns to its own, so no compound limits their chemical potentials. The Fermi level is in the middle of HSE06's gap, and each method has its own lowest charge there. The elements have r²SCAN's structures and magnetic orders in each method, but for weak moments and moves worth under 0.05 eV, and any change that r²SCAN found in a larger supercell is added in each. Unless it's noted otherwise, the r²SCAN and rev-vdW-DF2 values are VASP's, shifted by our DFT code's difference from it on single points in r²SCAN. The HSE06 value comes from the same code and supercells as its levels, with no dispersion forces. The rev-vdW-DF2 value comes from single points in VASP on r²SCAN's structures and spins, at each charge within 0.5 eV of the lowest in r²SCAN. HSE06's and rev-vdW-DF2's formation energies haven't been checked against measurements.", "r²SCAN+rVV10": {"program": "VASP, shifted towards our DFT code", "charge": 0, "energy_eV": 1.11}, "HSE06": {"program": "our DFT code", "charge": 0, "energy_eV": 1.0, "by_charge_with_fermi_level_at_valence_band_top_eV": {"0": 1.0, "−2": 2.41}}, "rev-vdW-DF2": {"program": "VASP, shifted towards our DFT code", "charge": 0, "energy_eV": 1.12}, "agreement": {"on_the_sign": "they agree", "spread_eV": 0.12, "spread_as_percent_of_the_mean_size": 11}}, "explaining_quantities": {"about": "These are for the first supercell, and the charges that came out stable, except those whose energy is only an estimate. Each functional relaxes from the last one's structure, and stops once it's predicted to gain under 8 meV more (16 in r²SCAN, after its first step), so distances may be a few hundredths of an Å off its own minimum, or still the last one's. One k-point can split bonds that should be equal, by as much as 6% for a soft centre in a narrow gap, and so a splitting of that size doesn't show a real distortion. A guest's move off its site may be false too. Orbitals are Kohn–Sham ones at the supercell's one k-point, which misses the band edges, and count from that functional's own valence-band top with no correction for the cell's charge, so they aren't transition levels. The nearest atoms needn't all be bonded.", "host_band_edges_on_r²SCAN+rVV10's_structure_with_the_mean_potentials_aligned": {"r²SCAN+rVV10": {"valence_band_top_eV": 0.0, "conduction_band_bottom_eV": 0.74}, "HSE06": {"valence_band_top_eV": -0.15, "conduction_band_bottom_eV": 0.91}}, "host_static_permittivity_in_r²SCAN_principal_values": [13.2, 77.5, 100.7], "r²SCAN+rVV10": {"moments_and_shares": "within VASP's atomic spheres", "nearest_atoms_of_the_replaced_atom_Å": {"As": [2.4, 2.76, 2.76]}, "by_charge": {"0": {"nearest_atoms_Å": {"As": [2.74, 2.77, 2.84, 3.04, 3.11]}, "guest_off_its_site_Å": 0.18, "largest_move_of_a_host_atom_Å": 0.41, "the_cell's_moment_μB": 0, "highest_filled_orbital": {"eV": 0.08, "percent_on_the_guest": 10}, "lowest_empty_orbital": {"eV": 0.77, "percent_on_the_guest": 26}}, "-2": {"nearest_atoms_Å": {"As": [2.7, 2.71, 2.74, 2.85, 2.89]}, "guest_off_its_site_Å": 0.24, "largest_move_of_a_host_atom_Å": 0.29, "the_cell's_moment_μB": 0, "highest_filled_orbital": {"eV": 0.27, "percent_on_the_guest": 14}, "lowest_empty_orbital": {"eV": 1.07, "percent_on_the_guest": 1}}}}, "HSE06": {"moments_and_shares": "Hirshfeld's and Voronoi's, in our DFT code", "nearest_atoms_of_the_replaced_atom_Å": {"As": [2.38, 2.76, 2.76]}, "by_charge": {"0": {"nearest_atoms_Å": {"As": [2.73, 2.76, 2.87, 3.18, 3.24], "Se": [3.23, 3.29]}, "guest_off_its_site_Å": 0.31, "largest_move_of_a_host_atom_Å": 0.66, "the_cell's_moment_μB": 0, "highest_filled_orbital": {"eV": 0.1, "percent_on_the_guest": 12}, "lowest_empty_orbital": {"eV": 1.34}}, "-2": {"nearest_atoms_Å": {"As": [2.68, 2.69, 2.72, 2.83, 2.93]}, "guest_off_its_site_Å": 0.24, "largest_move_of_a_host_atom_Å": 0.31, "the_cell's_moment_μB": 0, "highest_filled_orbital": {"eV": 0.25, "percent_on_the_guest": 12}, "lowest_empty_orbital": {"eV": 1.43, "percent_on_the_guest": 1}}}}, "DD-RSH-CAM": {"moments_and_shares": "Hirshfeld's and Voronoi's, in our DFT code", "nearest_atoms_of_the_replaced_atom_Å": {"As": [2.39, 2.76, 2.76]}, "by_charge": {"0": {"nearest_atoms_Å": {"As": [2.75, 2.77, 2.88, 3.14, 3.23], "Se": [3.29, 3.38]}, "guest_off_its_site_Å": 0.25, "largest_move_of_a_host_atom_Å": 0.58, "the_cell's_moment_μB": 0, "highest_filled_orbital": {"eV": 0.08, "percent_on_the_guest": 12}, "lowest_empty_orbital": {"eV": 1.2, "percent_on_the_guest": 22}}, "-2": {"nearest_atoms_Å": {"As": [2.71, 2.71, 2.74, 2.84, 2.91]}, "guest_off_its_site_Å": 0.23, "largest_move_of_a_host_atom_Å": 0.3, "the_cell's_moment_μB": 0, "highest_filled_orbital": {"eV": 0.29, "percent_on_the_guest": 13}, "lowest_empty_orbital": {"eV": 1.35, "percent_on_the_guest": 1}}}}}, "structure": {"host": {"relaxed_in": "r²SCAN+rVV10", "relaxed_by": "our DFT code", "cell": {"a": 13.681, "b": 3.733, "c": 9.505, "beta": 94.74}, "sites": [["As", "4i", 0.1153, 0, 0.4327], ["As", "4i", 0.2954, 0, 0.8623], ["Se", "4i", 0.131, 0, 0.966], ["Se", "4i", 0.2728, 0, 0.3345], ["Se", "4i", 0.4666, 0, 0.7111]], "starting_structure": "a measured one from the Crystallography Open Database"}, "defect_in_r²SCAN+rVV10": {"supercell_vectors_Å": [[-0.808, 0.0, 9.471], [6.841, -9.333, 0.016], [6.841, 9.333, 0.016]], "the_16_nearest_atoms_from_the_guest_by_charge_Å": {"0": [["As", -2.61, 0.12, 0.84], ["As", 1.27, 1.63, 1.85], ["As", -0.73, -1.74, -2.13], ["As", -0.7, 1.99, -2.19], ["As", 1.41, -1.8, 2.11], ["Se", -0.09, -3.51, -0.12], ["Se", -0.84, -1.73, 2.95], ["Se", 3.57, 0.11, -0.55], ["Se", -0.82, 1.93, 2.98], ["Se", -0.04, 3.74, -0.08], ["Se", -3.34, -1.71, -0.66], ["Se", 1.56, -1.81, -3.0], ["Se", -3.31, 1.95, -0.65], ["Se", 1.61, 1.98, -3.05], ["Se", -1.58, 0.12, -3.77], ["Se", 2.39, 0.05, 3.35]], "-2": [["As", -0.74, 1.83, -1.85], ["As", -0.73, -1.84, -1.84], ["As", -2.58, -0.01, 0.92], ["As", 1.18, -1.71, 1.95], ["As", 1.18, 1.76, 1.97], ["Se", 3.39, -0.01, -0.57], ["Se", -1.01, -1.86, 2.93], ["Se", -1.01, 1.84, 2.94], ["Se", -0.18, 3.77, -0.18], ["Se", -0.18, -3.79, -0.19], ["Se", 1.44, 1.88, -2.98], ["Se", 1.44, -1.9, -2.99], ["Se", -3.38, 1.82, -0.58], ["Se", -3.39, -1.84, -0.57], ["Se", -1.72, -0.01, -3.59], ["Se", 2.25, 0.01, 3.31]]}}}, "notes": {"on all the methods": ["Charges from 0 to −2 were calculated, in a supercell of 50 atoms whose images lie 9.5 Å apart. There, at one mean-value k-point, away from Γ, VASP relaxed 119 defect structures with PBEsol, and then, with r²SCAN+rVV10, the best at each charge that the defect held. A relaxation stops, often at its first step in the second functional, once it is predicted to gain under 4 meV more in the first or 8 meV in the second (16 after its first step), and that gain is counted. One that runs out of steps may have up to 50 meV left. The size correction (after Kumagai and Oba) uses a static permittivity of 13 to 101 by axis. Of the structures in PBEsol, 12 began from random distortions on the reported site, at charges of 0, −1 and −2. Where PBEsol left other forms near the best there, the lowest few were relaxed in r²SCAN+rVV10 too. That stage found no clearly lower state that is counted. Since the first supercell's size can decide between close structures, one more of them, at a charge of 0, was relaxed in r²SCAN+rVV10 in a larger one too. No clearly lower state came of that. Each of three sites of Se had its own search through the charges. The numbers here are for the site Se2, on which the defect costs least in r²SCAN+rVV10, to within 0.05 eV, at a charge of 0.", "The levels on the other sites are only for information, and are from r²SCAN+rVV10's energies in the first supercell, counted from HSE06's valence-band top. On Se3 it costs 0.09 eV less in mid-gap, and has (+4/0) at 0.40 eV; (0/−2) at 0.43 eV. On Se1 it costs 0.28 eV more in mid-gap, and has (+4/+2) at 0.48 eV; (+2/0) at 0.49 eV; (0/−2) at 0.70 eV.", "Only the nearest neighbours are listed, so longer bonds may be left out.", "An element's sites are numbered in the order in which the structure lists them.", "Every value leaves out spin–orbit coupling, which in r²SCAN+rVV10 hardly changes the host's gap.", "The host was relaxed with its symmetry kept. On a coarser k-mesh that both codes took, VASP's gap with the supercell's PAW files differs from our DFT code's in HSE06 by −0.013 eV (−1.2%), and in DD-RSH-CAM by +0.009 eV (+0.9%).", "DD-RSH-CAM's share of exact exchange comes from the electronic permittivity in r²SCAN, and wasn't made self-consistent. Fitted to the screening in the random-phase approximation on r²SCAN's bands, its inverse range is 1.22 Å⁻¹.", "The search can still miss a lower structure. In 91 settled defects of a random sample, twelve further random starting structures at each charge that they held lowered the least energy at some Fermi level by over 0.1 eV in 11, in r²SCAN's first supercell. The median of those falls was 0.4 eV (17% of the gap), and the largest 1.9 eV. Counting unstable charges too, 27 of 424 states fell by over 0.1 eV. This record's values include no such further random structures.", "To scale any error here, 0.1 eV is 9.4% of this crystal's gap in HSE06. The tests and other runs of ours that the methods' notes cite mostly used earlier builds of the programs."], "on r²SCAN+rVV10": ["Aligned by the mean electrostatic potential, HSE06's valence-band top lies 0.15 eV below r²SCAN+rVV10's, and its conduction-band bottom 0.17 eV above r²SCAN+rVV10's, whose gap is 0.74 eV with the supercell's settings. Unless it is said below, a deep level stays put while those edges move, so its depth changes by that edge's shift.", "With r²SCAN+rVV10, VASP also relaxed the states that are stable or nearly so in a larger supercell, of 100 atoms whose images lie 13.7 Å apart, and corrected them likewise. That changed their energies by +0.18 eV at 0, +0.09 eV at −1 and +0.02 eV at −2. In that cell they and the perfect crystal were last relaxed with four k-points in place of one, which by itself changed their energies by up to 0.09 eV. The results include those changes, while the structures and the relaxation that follows a capture are the first cell's. Any other charge takes the change of the nearest one that was repeated. Counting from the valence-band top, the first cell alone gave (0/−2) at 0.67 eV. A still larger cell might move the formation energy by up to as much again, either way.", "The level (0/−2) takes more than one electron at once, but there the charge −1 lies 0.04 eV higher, so near that a negative U isn't shown.", "At a charge of −2, it has 5 As at 2.70 to 2.89 Å, where Se had 3 As at 2.42 to 2.75 Å. At a charge of 0, it has 5 As at 2.74 to 3.11 Å, where Se had 4 As at 2.42 to 3.19 Å.", "At a charge of −2 the defect can capture a hole from the valence-band top, which frees 0.55 eV. The atoms then move, by 3.5 amu^½ Å in mass-weighted distance, and give 0.15 eV to phonons, so the emission peaks at 0.39 eV. Of that relaxation, 0.02 eV is the correction for the cell's size, mostly for the ions' polarisation beyond it. The motion and its forces are only those within the cell. By the forces that set off that motion, the phonons' mean energy is 17 meV, and so the Huang–Rhys factor is 9.2. That makes the band 0.12 eV wide at half its height in the cold, and 0.21 eV at 300 K. The two states' parabolas cross 0.25 eV up, which is the classical barrier to capture without light. Any error in HSE06's gap passes into these energies. This capture is at the level (−1/−2), 0.55 eV above the valence-band top and 0.51 eV below the conduction-band bottom. That isn't among the levels above, since the state at a charge of −1 misses being stable by 0.04 eV where it comes nearest. In that state, with one unpaired electron and 33% of the atoms' spin on one Sn and one Se, it has 5 As at 2.76 to 2.89 Å, where Se had 3 As at 2.42 to 2.75 Å. Stiff modes rule the phonons' mean energy, so the Huang–Rhys factor is a lower bound. In our tests of an earlier version of this method in GaN, emission peaks were 0.15 to 0.9 eV too low, or 4 to 26% of its gap.", "No run was made at a positive charge, since the search stops where PBEsol shows no level of the defect's own for more holes, so such a state isn't ruled out.", "The chemical potentials rest on energies at 0 K in r²SCAN+rVV10, by our DFT code, of the elements, the host and any competing phases, each relaxed within its symmetry and searched for lower magnetic states in small cells. Those phases were picked from lists of known and predicted crystals by earlier calculations and learned potentials' estimates, so one may have been missed. Unmeasured cells that seem to be only the host with a little of the guest weren't counted.", "By these energies, which may misrank them, this crystal lies at least 14 meV per atom above another form of its formula. Competing phases that are at least four fifths that formula were raised by as much for that part of their atoms, or that difference would count many times over."], "on HSE06": ["Our DFT code then relaxed the perfect cell and four of the defect's structures in HSE06, on the same lattice but without dispersion forces. The perfect cell's atoms moved by up to 0.03 Å, which gained 0.09 eV, and the defect's structures were given the same moves beforehand. The valence-band top and the gap of 1.02 eV are HSE06's by our DFT code for the crystal's own cell, whose atoms were relaxed likewise, but on a k-mesh and with its symmetry kept. That narrowed the gap by 0.04 eV.", "At each structure's end our DFT code searched for a lower electronic state, with the net spin free. The atoms were held in that search, so it can miss a state that is lower only once they have moved. For the states that count it found none more than 0.03 eV lower.", "At a charge of −1 the defect was also relaxed from the structure and spin that it has in DD-RSH-CAM, which gave no clearly lower state that it holds tightly.", "With r²SCAN+rVV10, VASP also relaxed the states that are stable or nearly so in a larger supercell, of 100 atoms whose images lie 13.7 Å apart, and corrected them likewise. That changed their energies by +0.18 eV at 0, +0.09 eV at −1 and +0.02 eV at −2. In that cell they and the perfect crystal were last relaxed with four k-points in place of one, which by itself changed their energies by up to 0.09 eV. HSE06 wasn't run in that cell, and its energies at those charges are given the same changes. Any other charge takes the change of the nearest one that was repeated.", "As the Fermi level rises through the gap, the defect's charge goes from 0 to −2. (0/−2) lies 0.71 eV above the valence-band top and 0.31 eV below the conduction-band bottom. It takes more than one electron at once (negative U), and there the charge −1 lies 0.11 eV higher. No positive state was found to be stable in the gap.", "Counting from the valence-band top, the study from r²SCAN+rVV10's energies, in HSE06's gap of 1.06 eV on r²SCAN's structure, has (0/−2) at 0.59 eV.", "At a charge of −2, it has 5 As at 2.68 to 2.93 Å, where Se had 3 As at 2.40 to 2.75 Å. At a charge of 0, it has 5 As at 2.73 to 3.24 Å and 2 Se at 3.23 to 3.29 Å, where Se had 4 As at 2.40 to 3.18 Å, and lies 0.3 Å off the site.", "The defect's own relaxation in HSE06 gained 0.15 eV at 0, 0.12 eV at −1 and 0.05 eV at −2.", "The following capture's numbers are only for information, and aren't settled, since one of its two states isn't counted as stable. At a charge of −2 the defect can capture a hole from the valence-band top, which frees 0.59 eV. The atoms then move, by 7.1 amu^½ Å in mass-weighted distance, and give 0.26 eV to phonons, so the emission peaks at 0.33 eV. Of that relaxation, 0.02 eV is the correction for the cell's size, mostly for the ions' polarisation beyond it. The motion and its forces are only those within the cell. By the forces that set off that motion, the phonons' mean energy is 13 meV, and so the Huang–Rhys factor is 19. That makes the band 0.14 eV wide at half its height in the cold, and 0.28 eV at 300 K. The two states' parabolas cross 0.10 eV up, which is the classical barrier to capture without light. Any error in HSE06's gap passes into these energies. This capture is at the level (−1/−2), 0.59 eV above the valence-band top and 0.43 eV below the conduction-band bottom. That isn't among the levels above, since the state at a charge of −1 misses being stable by 0.11 eV where it comes nearest. In that state, with one unpaired electron and 50% of the atoms' spin on one Sn, one Se and one As, it has 5 As at 2.70 to 3.15 Å, where Se had 4 As at 2.40 to 3.18 Å.", "No run was made at a positive charge, since the search stops where PBEsol shows no level of the defect's own for more holes, so such a state isn't ruled out."], "on DD-RSH-CAM": ["Our DFT code then relaxed the perfect cell and four of the defect's structures in DD-RSH-CAM, on the same lattice but without dispersion forces. The perfect cell's atoms moved by up to 0.02 Å, which gained 0.05 eV, and the defect's structures were given the same moves beforehand. The valence-band top and the gap of 0.94 eV are DD-RSH-CAM's by our DFT code for the crystal's own cell, whose atoms were relaxed likewise, but on a k-mesh and with its symmetry kept. That narrowed the gap by 0.02 eV. DD-RSH-CAM's share of exact exchange falls from 100% at short range to 6% at long range, which is the inverse of the crystal's electronic permittivity, and is half way between at 0.4 Å.", "At each structure's end our DFT code searched for a lower electronic state, with the net spin free. The atoms were held in that search, so it can miss a state that is lower only once they have moved. For the states that count it found none more than 0.03 eV lower.", "At a charge of −1 the defect was also relaxed from the structure and spin that it has in HSE06, which gave the state that counts, whose gain on relaxing is from there.", "With r²SCAN+rVV10, VASP also relaxed the states that are stable or nearly so in a larger supercell, of 100 atoms whose images lie 13.7 Å apart, and corrected them likewise. That changed their energies by +0.18 eV at 0, +0.09 eV at −1 and +0.02 eV at −2. In that cell they and the perfect crystal were last relaxed with four k-points in place of one, which by itself changed their energies by up to 0.09 eV. DD-RSH-CAM wasn't run in that cell, and its energies at those charges are given the same changes. Any other charge takes the change of the nearest one that was repeated.", "As the Fermi level rises through the gap, the defect's charge goes from 0 to −2. (0/−2) lies 0.65 eV above the valence-band top and 0.28 eV below the conduction-band bottom. It takes more than one electron at once, but there the charge −1 lies 0.09 eV higher, so near that a negative U isn't shown. No positive state was found to be stable in the gap.", "Counting from the valence-band top, the study from r²SCAN+rVV10's energies, in HSE06's gap of 1.1 eV, has (0/−2) at 0.59 eV. That puts (0/−2) 0.47 eV below HSE06's conduction-band bottom.", "At a charge of −2, it has 5 As at 2.71 to 2.91 Å, where Se had 3 As at 2.41 to 2.75 Å. At a charge of 0, it has 5 As at 2.75 to 3.23 Å and 1 Se at 3.29 Å, where Se had 4 As at 2.41 to 3.18 Å.", "The defect's own relaxation in DD-RSH-CAM gained 0.09 eV at 0, 0.02 eV at −1 and 0.03 eV at −2.", "The following capture's numbers are only for information, and aren't settled, since one of its two states isn't counted as stable. At a charge of −2 the defect can capture a hole from the valence-band top, which frees 0.56 eV. The atoms then move, by 6.6 amu^½ Å in mass-weighted distance, and give 0.19 eV to phonons, so the emission peaks at 0.36 eV. By the forces that set off that motion, the phonons' mean energy is 14 meV, and so the Huang–Rhys factor is 14. That makes the band 0.12 eV wide at half its height in the cold, and 0.24 eV at 300 K. The two states' parabolas cross 0.17 eV up, which is the classical barrier to capture without light. Any error in DD-RSH-CAM's gap passes into these energies. This capture is at the level (−1/−2), 0.56 eV above the valence-band top and 0.38 eV below the conduction-band bottom. That isn't among the levels above, since the state at a charge of −1 misses being stable by 0.09 eV where it comes nearest. In that state, with one unpaired electron and 37% of the atoms' spin on one Sn and one Se, it has 5 As at 2.74 to 3.11 Å, where Se had 4 As at 2.41 to 3.18 Å.", "No run was made at a positive charge, since the search stops where PBEsol shows no level of the defect's own for more holes, so such a state isn't ruled out. That near the conduction-band bottom, and at so high a charge, (0/−2) may not lie in the gap at all, given the error of the correction for the cell's size."]}, "run_times": ["HSE06 single point, with a search for lower states, in our DFT code, 2 runs (50 atoms): 198 to 231 s each on 8 vCPUs (AMD EPYC).", "HSE06 relaxation, with a search for lower states, in our DFT code, 6 runs (50 atoms): 121 to 1,049 s each on 8 vCPUs (AMD EPYC, Intel Xeon).", "HSE06 band edges of the host in our DFT code (10 atoms): 22 s on 16 vCPUs (AMD EPYC).", "HSE06 relaxation of the host's own cell in our DFT code (10 atoms): 69 s on 8 vCPUs (AMD EPYC).", "HSE06 band edges of the host in our DFT code (10 atoms): 39 s on 8 vCPUs (AMD EPYC).", "DD-RSH-CAM single point, with a search for lower states, in our DFT code, 2 runs (50 atoms): 186 to 216 s each on 8 vCPUs (AMD EPYC).", "DD-RSH-CAM relaxation, with a search for lower states, in our DFT code, 6 runs (50 atoms): 165 to 947 s each on 8 vCPUs (AMD EPYC, Intel Xeon).", "DD-RSH-CAM band edges of the host in our DFT code (10 atoms): 30 s on 16 vCPUs (AMD EPYC).", "DD-RSH-CAM relaxation of the host's own cell in our DFT code (10 atoms): 66 s on 8 vCPUs (AMD EPYC).", "DD-RSH-CAM band edges of the host in our DFT code (10 atoms): 181 s on 8 vCPUs (Intel Xeon).", "HSE06 single point of a reference in our DFT code, 2 runs (2 to 3 atoms): 12 to 17 s each on 8 vCPUs (AMD EPYC).", "r²SCAN+rVV10 single point, with a search for lower states, in our DFT code, 3 runs (50 atoms): 43 to 153 s each on 8 vCPUs (AMD EPYC, Intel Xeon).", "r²SCAN+rVV10 single point of a reference in our DFT code, 2 runs (2 to 3 atoms): 3 to 5 s each on 8 vCPUs (AMD EPYC, Intel Xeon).", "G₀W₀ of the host in our DFT code (10 atoms): 166 s on 16 vCPUs (Intel Xeon).", "G₀W₀ of a doped supercell in our DFT code, 2 runs (50 atoms): 169 to 177 s each on 16 vCPUs (Intel Xeon)."]}